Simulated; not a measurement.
{"formula": "BiCuMgS3", "space_group": "P2_1/m", "property": "refractive index and optical absorption", "method": {"name": "r²SCAN with spin–orbit coupling, by independent particles, with the shift that would give HSE06's gap without the coupling, and without excitons, local fields or phonons", "program": "dft", "known_error": "In our tests it missed 15 measured gaps of compounds of Tl, Pb or Bi by 0.4 eV on average, mostly too low, and eight refractive indices were 4% too high."}, "notes": ["Each transition is smeared by 0.1 eV, which limits how well an onset is placed.", "The remaining notes are on the crystal's structure and ground state.", "The ground state's two gaps alone don't show whether spin–orbit coupling has inverted the bands.", "r²SCAN puts Cu's and Ag's filled d levels too high, so such a compound's gap is typically 0.6 to 1.1 eV too narrow, and can close.", "With spin–orbit coupling a gap in r²SCAN is usually too narrow, unless the bands are inverted, so it needn't be nearer the real one than the gap without."], "caution": "Some of these results are doubtful; see the notes after them.", "values": {"refractive_index_at_long_wavelengths": 3.59, "electronic_permittivity": 12.9, "refractive_index_at_589_nm": 4.1, "refractive_index_at_589_nm_by_polarisation": {"perpendicular to the bc plane": 3.47, "along b": 3.61, "along c": 5.08}, "birefringence_at_long_wavelengths": 0.727, "birefringence_at_589_nm": 1.61, "abbe_number": null, "onset_of_direct_absorption_at_1_per_μm_eV": 0.71, "onset_above_band_gap_eV": 0.0, "onset_of_direct_absorption_at_10_per_μm_eV": 1.48, "direct_absorption_at_589_nm_per_μm": 22, "efficiency_of_an_ideal_solar_cell_0.5_μm_thick_by_direct_absorption_percent": 23.3}, "structure": {"cell": {"a": 7.793, "b": 3.857, "c": 8.235, "beta": 103.99}, "sites": [["Bi", "2e", 0.1905, 0.25, 0.2154], ["Cu", "2e", 0.0888, 0.25, 0.566], ["Mg", "2e", 0.6665, 0.25, 0.1682], ["S", "2e", 0.0993, 0.25, 0.8631], ["S", "2e", 0.5734, 0.25, 0.8517], ["S", "2e", 0.766, 0.25, 0.4816]], "relaxed_in": "r²SCAN", "starting_structure": "a calculated one from the Alexandria database"}, "ground_state": {"method": "r²SCAN", "program": "dft", "energy_above_hull_meV_per_atom": 78, "magnetic_order": "none"}, "notes_on_the_results": {"notes": ["Every transition is moved up by 0.54 eV, which without the coupling would make the least direct gap 1.31 eV, as in HSE06. The coupling narrows r²SCAN's least direct gap by 0.60 eV, to 0.17 eV, which the shift makes 0.71 eV. It narrows r²SCAN's band gap by 0.60 eV, and the same change turns the 1.31 eV in HSE06 into 0.71 eV.", "Some polarisation reaches 1 per μm at 0.71 eV, and at 1.24 eV all of them do, a spread of 0.53 eV. The first polarisation lies along b and the last nearly perpendicular to the bc plane, 90° apart.", "Up to 8 eV, the mean ε₂, smoothed by 0.1 eV, has peaks of 11 at 2.4 eV, 12 at 3.5 eV and 11 at 4.7 eV.", "Light of 589 nm lies above the direct gap, so the index there is the real part of a complex one, which we haven't tested and which can change fast with the wavelength. The mean index doesn't rise from 656 nm to 486, where it is 3.88 and 3.38, so it has no Abbe number.", "Sunlight (AM1.5G) offers 60.3 mA/cm² above the band gap of 0.71 eV, of which a film 500 nm thick on a mirror, with no reflection at its front, absorbs 58.8. With only the radiative loss of a perfect absorber with that gap, a film's efficiency would be 23.3%. That is as uncertain as the absorption near the edge.", "Without the coupling, by the same functional and shift, absorption would reach 1 per μm at 1.42 eV, which is 0.11 eV above its band gap of 1.31 eV; the spread between polarisations would be 0.49 eV; at 589 nm the absorption would be 6.3 per μm and the index 3.68; a film's efficiency would be 30.1%.", "The shift exceeds the unshifted direct gap with the coupling, so the strength of the absorption near the edge is uncertain."]}, "run_times": {"this_property": ["r²SCAN single point (12 atoms, 36 k-points): 10 s on 4 vCPUs (AMD EPYC).", "HSE06 single point with band energies (12 atoms, 72 k-points, bands at 6 k-points): 38 s on 16 vCPUs (AMD EPYC).", "r²SCAN+SOC single point with band energies (12 atoms, 72 k-points, with a search for the band edges over many further k-points): 13 s on 16 vCPUs (AMD EPYC).", "r²SCAN+SOC ground state and band symmetries (12 atoms, 128 k-points): 89 s on 16 vCPUs (AMD EPYC).", "r²SCAN+SOC single point with independent-particle optics (12 atoms, 180 k-points, 1,440-point k-mesh for the optics, 218 bands): 7.1 min on 16 vCPUs (AMD EPYC).", "r²SCAN single point with independent-particle optics (12 atoms, 180 k-points, 1,440-point k-mesh for the optics, 109 bands): 47 s on 16 vCPUs (AMD EPYC).", "r²SCAN single point with independent-particle optics (12 atoms, 144 k-points, 72-point k-mesh for the optics, 109 bands, k·p interpolation between the k-points): 80 s on 4 vCPUs (AMD EPYC).", "Together these used 2.8 vCPU-hours."]}}